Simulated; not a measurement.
{"formula": "SrNi2Ge2", "space_group": "I4/mmm", "property": "surface energy and work function", "of": {"face": "(1 0 1)", "termination": "Ge, with Ni at 0.41 Å beneath it as cut"}, "method": {"name": "r²SCAN on a slab", "program": "dft", "known_error": "In our r²SCAN tests, work functions were 0.2 eV too low on average and up to 0.7 (37 faces of 16 crystals), and five elements' mean surface energies within 21% of measurement; compounds' are untested."}, "notes": ["The slab has no spin, so any moment that Ni would take up at the face is left out.", "The surface stress is rough: in our test on one face of a metal, it went from 0.8 to 1.9 N/m with the mesh and the thickness.", "The cut breaks 17.3 Sr–Ge (3.29 Å), 8.6 Ni–Ge (2.35 Å) and 8.6 Sr–Ni (3.32 Å) bonds per nm², for the two new faces together.", "The slab is bare and stoichiometric. A learned potential (PET-OMat) chose its cut and starting positions, from which r²SCAN relaxed it. A reconstruction may have been missed, and no other thickness was tried."], "structure": {"cell": {"a": 4.15, "c": 10.359}, "sites": [["Sr", "2a", 0, 0, 0], ["Ni", "4d", 0, 0.5, 0.25], ["Ge", "4e", 0, 0, 0.357]], "relaxed_in": "r²SCAN", "starting_structure": "a calculated one from the Materials Project", "slab": {"atoms": 20, "thickness_A": 15.4, "surface_cell": {"a": 4.15, "b": 5.95, "gamma": 110.4}}}, "values": {"surface_energy_J_per_m2": 1.04, "work_function_eV": 4.34, "tensile_surface_stress_averaged_over_directions_N_per_m": 1.2, "outer_atoms_move_out_from_slab_middle_A": {"Ge": 0.01}}, "ground_state": {"method": "r²SCAN", "program": "dft", "energy_above_hull_meV_per_atom": 0, "magnetic_order": "none"}, "notes_on_the_results": {"notes": ["Another cut of this face gives 1.16 J/m²."]}, "run_times": {"this_property": ["The learned potential PET-OMat, first guess at the structure, which DFT may not use (5 atoms): 8 s on 4 vCPUs (Intel Xeon).", "The learned potential PET-OMat, screening and relaxations of candidate slabs, 3 runs (at most 112 atoms): from 41 s (1 face) to 3.5 min (12 faces) on 16 vCPUs (AMD EPYC), summing to 5.0 min.", "r²SCAN relaxation in a fixed cell (30 atoms, 45 k-points, cell with vacuum, 6 steps): 5 s on one H100 GPU.", "r²SCAN relaxation in a fixed cell (15 atoms, 81 k-points, cell with vacuum, 4 steps): 52 s on 4 vCPUs (Intel Xeon Platinum 8259CL).", "r²SCAN relaxation in a fixed cell, 3 runs (cell with vacuum): from 37 s (20 atoms, 81 k-points, 6 steps) to 88 s (40 atoms, 35 k-points, 5 steps) on 16 vCPUs (AMD EPYC), summing to 2.9 min.", "r²SCAN single point, 5 runs: from 35 s (5 atoms, 2,548 k-points) to 4.3 min (30 atoms, 98 k-points, cell with vacuum) on 4 vCPUs, summing to 7.9 min.", "r²SCAN single point, 5 runs: from 30 s (10 atoms, 1,300 k-points) to 1.7 min (40 atoms, 70 k-points, cell with vacuum) on 16 vCPUs (AMD EPYC), summing to 4.4 min.", "Together these used 3.9 vCPU-hours and 5 s of an H100.", "These runs were for 5 cuts of its faces together."]}}